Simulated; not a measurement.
{"formula": "CoNi6Al", "space_group": "P4/mmm", "property": "magnetocrystalline anisotropy and orbital moments", "method": {"name": "r²SCAN with spin–orbit coupling, in the projected form, by second variation, summed by tetrahedra", "program": "dft", "known_error": "On 20 ferromagnetic metals in our tests, given their measured structures and orders, it had the measured easy direction for 16 and the anisotropy constant within a factor of two for 10, but another order can reverse its sign. r²SCAN has no unique form for spins that can tilt. On 60 random magnets with small cells, in the DFT code but with smearing, older PAW data and coarser k-meshes, the spin–orbit part in its multicollinear form, which we trust less, differed from the projected form's by a median of 21%, and had the other sign for 6. In the projected form, second variation came within 10% of self-consistent runs for 56 of the 58 of those that had both."}, "notes": ["The anisotropy field is 2K/M, the magnetic hardness is √(K/μ₀M²), and the bound on the energy product is for a coercivity as large as that field.", "The anisotropy is for 0 K, and includes the dipolar energy. We haven't tested the orbital moments against measurements.", "An element's sites are numbered as they come in the structure.", "The remaining notes are on the crystal's structure and ground state.", "r²SCAN puts the magnetic metals Cr, Fe and Co too low in energy beside many of their compounds, so one that has been made can seem unstable, most of all where that element is among its competing phases.", "r²SCAN can give a metal moments that are too large, or that the real one lacks, and can choose the wrong order."], "structure": {"cell": {"a": 3.499, "c": 7.061}, "sites": [["Co", "1a", 0, 0, 0], ["Ni", "1c", 0.5, 0.5, 0], ["Ni", "1d", 0.5, 0.5, 0.5], ["Ni", "4i", 0, 0.5, 0.2461], ["Al", "1b", 0, 0, 0.5]], "relaxed_in": "r²SCAN", "starting_structure": "a calculated one from the Materials Project"}, "values": {"anisotropy_constant_MJ_per_m3": 0.69, "anisotropy_energy_meV_per_magnetic_atom": 0.062, "easy_axis": "c", "direction_is_clear_of_the_k_point_error": true, "anisotropy_field_T": 2.4, "magnetic_hardness_parameter": 1.3, "bound_on_the_energy_product_kJ_per_m3": 103, "spin_magnetisation_T": 0.72, "orbital_moments_μB": {"spins along c": {"Co": 0.079, "Ni1": 0.056, "Ni2": 0.016, "Ni3": 0.039}, "spins along a": {"Co": 0.084, "Ni1": 0.043, "Ni2": 0.028, "Ni3": 0.034}}}, "ground_state": {"method": "r²SCAN", "program": "dft", "energy_above_hull_meV_per_atom": 14, "magnetic_order": "ferromagnetic"}, "notes_on_the_results": {"notes": ["Spin–orbit coupling is added to the collinear state by second variation. In r²SCAN the spin moments within atomic spheres are Co 2.09, Ni1 0.80, Ni2 0.47, Ni3 0.63, Al −0.04 μB. The magnetic atoms are taken to be those of Co, Ni1 and Ni3.", "The easy axis is c. Spins at right angles to it, along a, cost 0.062 meV per magnetic atom more, so K = 0.69 MJ/m³, to within about 0.03 from the k-points and how they are summed.", "In meV per magnetic atom, the energy along a less that along c is made of +0.065 from spin–orbit coupling in second variation with smearing, +0.002 from removing the smearing and −0.005 from the dipolar fields between the atoms (without a sample's shape). Half the change in each element's spin–orbit energy is Co −0.038, Ni +0.103, Al +0.000. That splits what two elements cause together equally between them, and would add up to the first part if second order were exact.", "Orbital moments are means over a site's atoms, projected on orthogonalised (Löwdin) atomic orbitals, in second variation, and positive where parallel to the atom's spin.", "The dipolar part is summed over the spin density of the run without spin–orbit coupling. It leaves out each atom's field on itself, taking an atom to be all the points that lie nearest to it.", "In its projected form, r²SCAN sees the spin density only along the direction that is being tested, so a tilt of the spins away from that direction has no exchange field.", "The finest k-mesh has 3,456 points. The directions' energies are summed on it by tetrahedra, which have no smearing but converge more slowly with the k-mesh. The density, the spin and orbital moments and the elements' shares have a Gaussian smearing of 0.1 eV. The PAW data and the cutoff, of 561 eV, are the defaults of the DFT code."]}, "run_times": {"this_property": ["r²SCAN single point (8 atoms, 432 k-points, spin-polarised): 18 s on 4 vCPUs (Intel Xeon).", "NumPy and SciPy, dipolar sum over the spin density: 3 s on 4 vCPUs (Intel Xeon).", "r²SCAN single point with force-theorem magnetic anisotropy, continued from the converged state (8 atoms, 432 k-points, 3,456-point k-mesh for the non-self-consistent bands, spin-polarised): 2.0 min on 4 vCPUs (Intel Xeon).", "Together these used 9.5 vCPU-minutes."]}}